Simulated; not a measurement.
{"formula": "Pd8CuSi2", "space_group": "Immm", "property": "orbital make-up of the electronic states", "method": {"name": "r²SCAN, with Löwdin's projections of the states", "program": "our DFT code", "known_error": "In our tests on 61 crystals, our DFT code and VASP agreed within 0.05 eV on a centre and 1 point on a share nine times in ten, but another choice of orbitals often changes a share by 10 to 60% of itself, and typically moves a centre by 0.1 eV, or by 0.3 for an early metal's d and 0.7 for a metal's p."}, "notes": ["Our DFT code projects the states on free atoms' orbitals, made orthogonal by Löwdin's method, and our own script averages over energy, so counts and shares are approximate.", "A shell's centre is the mean energy of the middle 80% of its filled states, over all its element's atoms, and its marks are the means around their 10% and 90% points. Its count includes its share of the bonds, so a formally empty shell has one too.", "Energies are from the Fermi level, and states are counted down to −12 eV, or −17 for Si 3p. A shell may have gaps between its marks, so its centre is a mean and needn't be a level. Weight in a distant band can pull a mark far out, and the centre too.", "Densities of states are of both spins, and are converged to about 5%, except beside narrow peaks and in dips. Those at the Fermi level are averaged over about 0.1 eV, so beside a steep edge they take in its tail.", "The rest of the states lies in shells that aren't named, such as most elements' outer s, or in no orbital, as between the atoms. Most metals' empty p shells aren't projected on, so their neighbours' counts and shares take in part of that weight."], "structure": {"cell": {"a": 3.955, "b": 6.901, "c": 11.527}, "sites": [["Pd", "4g", 0, 0.3101, 0], ["Pd", "4i", 0, 0, 0.1428], ["Pd", "8l", 0, 0.2187, 0.3371], ["Cu", "2b", 0, 0.5, 0.5], ["Si", "4j", 0.5, 0, 0.3083]], "relaxed_in": "r²SCAN", "starting_structure": "a calculated one from the Alexandria database"}, "values": {"filled_shells": {"Pd 4d": {"electrons_per_atom": 9.3, "centre_eV": -3.0, "lower_mark_eV": -5.2, "upper_mark_eV": -0.9}, "Cu 3d": {"electrons_per_atom": 9.8, "centre_eV": -2.14, "lower_mark_eV": -3.8, "upper_mark_eV": -0.9}, "Si 3p": {"electrons_per_atom": 2.6, "centre_eV": -4.52, "lower_mark_eV": -6.2, "upper_mark_eV": -1.1}}, "states_at_the_fermi_level_per_eV_per_atom": 0.37, "mean_states_per_eV_per_atom_in_ranges_from_the_fermi_level": {"−1.5 to 0 eV": 1.19, "−0.3 to 0 eV": 0.42, "0 to 0.3 eV": 0.35, "0 to 1.5 eV": 0.3}, "shares_at_the_fermi_level_percent": {"Pd 4d": 54, "Si 3p": 17, "Cu 3d": 7, "the rest": 22}, "states_at_the_fermi_level_per_eV_per_atom_of_its_element": {"Pd 4d": 0.27, "Cu 3d": 0.27, "Si 3p": 0.34}}, "ground_state": {"method": "r²SCAN", "program": "our DFT code", "energy_above_hull_meV_per_atom": 59, "magnetic_order": "none"}, "notes_on_the_results": {"notes": ["Within 1.5 eV of the Fermi level the density of states, per eV and atom and averaged over about 0.1 eV, is highest (1.80) at −1.00 eV. Within 1.5 eV of the Fermi level it is lowest (0.25) at +0.95 eV."]}, "run_times": {"this_property": ["Our DFT code, r²SCAN single point with density of states (11 atoms, 10×10×10 k-mesh, 18×18×18 k-mesh for the density of states): 2.2 min on 16 vCPUs (Intel Xeon)."]}}